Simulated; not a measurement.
{"formula": "C34H32N2O4", "space_group": "P-1", "property": "band gap", "method": {"name": "HSE06, without phonons or spin–orbit coupling, but for the values that name the coupling", "program": "dft", "known_error": ""}, "notes": ["Coordinates of k are in the reciprocal axes of the conventional cell."], "values": {"band_gap_eV": 2.54, "gap_type": "direct", "valence_top_at": "zone-boundary point k = (0.5, 0, 0)", "conduction_bottom_at": "zone-boundary point k = (0.5, 0, 0)", "least_direct_gap_eV": 2.54, "band_gap_with_spin_orbit_eV": 2.54}, "structure": {"cell": {"a": 7.09, "b": 8.676, "c": 11.644, "alpha": 71.6, "beta": 79.74, "gamma": 69.32}, "sites": [["C", "2i", 0.0184, 0.4296, 0.1617], ["C", "2i", 0.0248, 0.695, 0.6186], ["C", "2i", 0.0663, 0.5468, 0.7222], ["C", "2i", 0.0998, 0.144, 0.3639], ["C", "2i", 0.1098, 0.6786, 0.504], ["C", "2i", 0.1341, 0.2713, 0.1485], ["C", "2i", 0.1764, 0.1261, 0.2508], ["C", "2i", 0.192, 0.3875, 0.706], ["C", "2i", 0.2399, 0.5227, 0.4877], ["C", "2i", 0.2377, 0.232, 0.8139], ["C", "2i", 0.2822, 0.3733, 0.5904], ["C", "2i", 0.3353, 0.5089, 0.3716], ["C", "2i", 0.3541, 0.7431, 0.9573], ["C", "2i", 0.4143, 0.2161, 0.5697], ["C", "2i", 0.4652, 0.3563, 0.3564], ["C", "2i", 0.4588, 0.5659, 0.0361], ["C", "2i", 0.503, 0.2086, 0.4564], ["H", "2i", 0.009, 0.4597, 0.9168], ["H", "2i", 0.0765, 0.7901, 0.4258], ["H", "2i", 0.1335, 0.0345, 0.443], ["H", "2i", 0.1957, 0.2556, 0.059], ["H", "2i", 0.1557, 0.8355, 0.0919], ["H", "2i", 0.2097, 0.9909, 0.9748], ["H", "2i", 0.2729, 0.0024, 0.2395], ["H", "2i", 0.228, 0.743, 0.9152], ["H", "2i", 0.305, 0.624, 0.296], ["H", "2i", 0.3506, 0.5272, 0.1096], ["H", "2i", 0.3848, 0.8645, 0.0775], ["H", "2i", 0.3952, 0.9121, 0.5574], ["H", "2i", 0.4184, 0.4287, 0.9214], ["H", "2i", 0.4472, 0.102, 0.6456], ["H", "2i", 0.4582, 0.791, 0.8857], ["H", "2i", 0.4583, 0.6529, 0.7315], ["O", "2i", 0.0931, 0.1776, 0.8699], ["O", "2i", 0.4163, 0.1629, 0.8437], ["N", "2i", 0.2709, 0.867, 0.0316]], "relaxed_in": "r²SCAN+rVV10", "starting_structure": "a measured one from the Crystallography Open Database"}, "ground_state": {"method": "r²SCAN+rVV10", "program": "dft", "energy_above_hull_meV_per_atom": 135, "band_gap_eV": 1.97, "magnetic_order": "none"}, "notes_on_the_results": {"notes": ["Spin–orbit coupling doesn't change the gap in r²SCAN on this structure, and so is taken not to change HSE06's."]}, "run_times": {"this_property": ["HSE06 single point with band energies (72 atoms, 18 k-points, bands at 6 k-points): 21 s on 32 vCPUs (AMD EPYC).", "r²SCAN single point, 2 runs (72 atoms): 13 s (18 k-points) and 29 s (72 k-points) on 16 vCPUs (Intel Xeon).", "r²SCAN single point with band energies, 2 runs (72 atoms, 18 k-points): 23 s (bands at 38 k-points) and 36 s (bands at 95 k-points) on 16 vCPUs (Intel Xeon).", "r²SCAN+SOC single point with band energies (72 atoms, 18 k-points, with a search for the band edges over many further k-points): 59 s on 16 vCPUs (Intel Xeon).", "Together these used 54 vCPU-minutes.", "Of these, the runs added for a study of the band edges with spin–orbit coupling (methods run: r²SCAN, r²SCAN+SOC) used 43 vCPU-minutes.", "A calculation may also rest on runs that weren't added for it."]}}